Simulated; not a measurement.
{"formula": "Sb2O(SO4)(TeO3)", "space_group": "P-1", "property": "orbital make-up of the electronic states", "method": {"name": "r²SCAN, with Löwdin's projections of the states", "program": "our DFT code", "known_error": "In our tests on 61 crystals, our DFT code and VASP agreed within 0.05 eV on a centre and 1 point on a share nine times in ten, but another choice of orbitals often changes a share by 10 to 60% of itself, and typically moves a centre by 0.1 eV, or by 0.3 for an early metal's d and 0.7 for a metal's p."}, "notes": ["Our DFT code projects the states on free atoms' orbitals, made orthogonal by Löwdin's method, and our own script averages over energy, so counts and shares are approximate.", "A shell's centre is the mean energy of the middle 80% of its filled states, over all its element's atoms, and its marks are the means around their 10% and 90% points. Its count includes its share of the bonds, so a formally empty shell has one too.", "What a shell has below the lowest energy that is counted, as in the 2s bands of N, O and F, is left out, so its count can be short.", "Energies are from the valence-band top, and states are counted down to −12 eV, or −17 for Sb 5s and Te 5s. A shell may have gaps between its marks, so its centre is a mean and needn't be a level. Weight in a distant band can pull a mark far out, and the centre too.", "The shares of the highest filled and the lowest empty state are means over any states that are degenerate with them. Those within 0.3 eV can differ, since a flatter band nearby can outweigh that state.", "The rest of the states lies in shells that aren't named, such as most elements' outer s, or in no orbital, as between the atoms.", "These states are calculated without spin–orbit coupling, which would split Sb 5p and Te 5p.", "The remaining notes are on the crystal's structure and ground state.", "The gap in r²SCAN is typically 20 to 30% too narrow, by our tests."], "structure": {"cell": {"a": 5.631, "b": 7.328, "c": 9.638, "alpha": 96.9, "beta": 90.74, "gamma": 110.42}, "sites": [["Sb", "2i", 0.1509, 0.1256, 0.1936], ["Sb", "2i", 0.1514, 0.8353, 0.5015], ["Te", "2i", 0.2194, 0.5348, 0.7677], ["S", "2i", 0.3991, 0.7492, 0.1104], ["O", "2i", 0.0555, 0.0337, 0.3819], ["O", "2i", 0.0593, 0.7039, 0.7036], ["O", "2i", 0.1468, 0.3818, 0.5853], ["O", "2i", 0.276, 0.861, 0.2103], ["O", "2i", 0.2671, 0.5385, 0.1165], ["O", "2i", 0.3312, 0.1895, 0.8469], ["O", "2i", 0.3629, 0.7954, 0.9666], ["O", "2i", 0.4685, 0.3117, 0.2973]], "relaxed_in": "r²SCAN", "starting_structure": "a calculated one from the Open Quantum Materials Database"}, "values": {"filled_shells": {"Sb 5s": {"electrons_per_atom": 1.6, "centre_eV": -5.81, "lower_mark_eV": -10.0, "upper_mark_eV": -0.5}, "Sb 5p": {"electrons_per_atom": 1.5, "centre_eV": -3.66, "lower_mark_eV": -6.9, "upper_mark_eV": -0.7}, "Te 5s": {"electrons_per_atom": 1.4, "centre_eV": -8.31, "lower_mark_eV": -11.1, "upper_mark_eV": -1.1}, "Te 5p": {"electrons_per_atom": 1.8, "centre_eV": -4.7, "lower_mark_eV": -7.6, "upper_mark_eV": -1.4}, "S 3p": {"electrons_per_atom": 1.2, "centre_eV": -6.26, "lower_mark_eV": -7.3, "upper_mark_eV": -3.7}, "O 2p": {"electrons_per_atom": 4.9, "centre_eV": -3.2, "lower_mark_eV": -7.4, "upper_mark_eV": -0.8}}, "shares_within_0.3_eV_of_the_valence_band_top_percent": {"O 2p": 66, "Sb 5s": 17, "Sb 5p": 12, "Te 5s": 2, "Te 5p": 1, "the rest": 2}, "shares_within_0.3_eV_of_the_conduction_band_bottom_percent": {"Te 5p": 37, "Sb 5p": 32, "O 2p": 13, "Sb 5s": 1, "the rest": 16}, "shares_of_the_highest_filled_state_percent": {"O 2p": 60, "Sb 5s": 23, "Sb 5p": 15, "the rest": 1}, "shares_of_the_lowest_empty_state_percent": {"Te 5p": 43, "Sb 5p": 24, "O 2p": 13, "Sb 5s": 1, "the rest": 19}}, "ground_state": {"method": "r²SCAN", "program": "our DFT code", "energy_above_hull_meV_per_atom": 0, "magnetic_order": "none"}, "run_times": {"this_property": ["Our DFT code, r²SCAN single point with density of states (24 atoms, 60 k-points, 528-point k-mesh for the density of states): 72 s on 16 vCPUs (AMD EPYC)."]}}